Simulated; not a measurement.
{"formula": "Ti2PdAl", "space_group": "Cmmm", "property": "electric field gradients and quadrupole couplings", "method": {"name": "r²SCAN", "program": "our DFT code", "known_error": "In our tests on 74 crystals, none a known magnet or with a U, 83 quadrupole couplings lay typically 10% from the measured ones, but small ones can be far off, and in four salts with nearly degenerate d orbitals Fe's Mössbauer splittings were mostly 1.6 to 3 times too large."}, "notes": ["The gradients are for atoms at rest. Vzz is the tensor's principal value of largest size. A coupling is the size of eQVzz/h, for the isotope's tabulated quadrupole moment Q (Stone, IAEA, INDC(NDS)-0833, 2021).", "The gradient at Pd is what is left of large parts that cancel. In our repeats of gradients over 0.3 × 10²¹ V/m² that passed our other checks, our DFT code's and VASP's sizes differed by over a quarter at 3 of 36 sites of Pd and 12 of 55 of Pt.", "The gradients are those of the magnetic state, whose order, uneven filling of the orbitals or slight distortion can give a site a gradient or an asymmetry that the structure's symmetry forbids. Where it makes a site's atoms differ, the largest is given. An NQR line leaves out the hyperfine field of that order, which would split it.", "The remaining notes are on the crystal's structure and ground state.", "r²SCAN can give a metal moments that are too large, or that the real one lacks, and can choose the wrong order."], "caution": "Some of these results are doubtful; see the notes after them.", "structure": {"cell": {"a": 5.542, "b": 8.048, "c": 2.84}, "sites": [["Ti", "4e", 0.25, 0.25, 0], ["Pd", "2c", 0.5, 0, 0.5], ["Al", "2d", 0, 0, 0.5]], "relaxed_in": "r²SCAN", "starting_structure": "a calculated one from the Alexandria database"}, "values": {"sites": {"Ti": {"Vzz_1e21_V_per_m2": 1.38, "asymmetry": 0.02, "isotope": "49Ti", "quadrupole_coupling_size_MHz": 8.25, "highest_NQR_line_MHz": 1.77}, "Pd": {"Vzz_1e21_V_per_m2": -3.78, "asymmetry": 0.6, "isotope": "105Pd", "quadrupole_coupling_size_MHz": 60.4, "highest_NQR_line_MHz": 17.1}, "Al": {"Vzz_1e21_V_per_m2": -2.4, "asymmetry": 0.17, "Vzz_axis": "along b", "isotope": "27Al", "quadrupole_coupling_size_MHz": 8.52, "highest_NQR_line_MHz": 2.54}}}, "ground_state": {"method": "r²SCAN", "program": "our DFT code", "energy_above_hull_meV_per_atom": 47, "magnetic_order": "antiferromagnetic", "kind_of_order_is_decided_in_this_method": false}, "notes_on_the_results": {"notes": ["By Löwdin's projections, Al's p orbital along the axis of Vzz holds 1.02 electrons, and the two across it 0.83 each on average. These counts move charge from anions to cations, so they compare only between sites with like neighbours, and to about 0.03 electron. In our tests an imbalance of under 0.2 electron followed the gradient poorly.", "At Ti and Pd, a coarser mesh of k-points may change the gradient by up to a quarter, or by 0.04 × 10²¹ V/m² where it is small.", "The remaining notes are on the crystal's structure and ground state.", "The magnetic order is undecided, since the lowest states are too close to rank with confidence."]}, "run_times": {"this_property": ["Our DFT code, r²SCAN single point with electric field gradients, 2 runs (8 atoms, spin-polarised): 62 s (1,540 k-points) and 2.6 min (3,000 k-points) on 16 vCPUs (Intel Xeon).", "Our DFT code, r²SCAN single point (8 atoms, 1,632 k-points, spin-polarised): 1.8 min on 16 vCPUs (Intel Xeon).", "Together these used 87 vCPU-minutes."]}}